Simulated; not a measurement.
{"formula": "Pd6Au3Ga", "space_group": "P2_1/m", "property": "Mössbauer parameters", "of": {"nucleus": "197Au"}, "method": {"name": "r²SCAN", "program": "dft", "known_error": "Those of linear gold(I) were 11 to 38% too small, and those of square-planar gold(III) up to 1.9 mm/s off, most of all where the measured one is near zero."}, "notes": ["Spin–orbit coupling is left out, which can move the gradients at and beside Au. In our tests it moved some heavy elements' by next to nothing, and Bi's in Bi₂Se₃ by over half."], "caution": "Some of these results are doubtful; see the notes after them.", "values": {"sites": {"Au1": {"isomer_shift_mm_per_s": null, "quadrupole_splitting_mm_per_s": -0.11, "Vzz_1e21_V_per_m2": -1.05, "asymmetry": 0.16, "Vzz_axis": "at 47° to its shortest bond (to Pd)"}, "Au2": {"isomer_shift_mm_per_s": null, "quadrupole_splitting_mm_per_s": 0.35, "Vzz_1e21_V_per_m2": 3.15, "asymmetry": 0.5, "Vzz_axis": "towards a neighbouring Pd"}, "Au3": {"isomer_shift_mm_per_s": null, "quadrupole_splitting_mm_per_s": 0.32, "Vzz_1e21_V_per_m2": 3.0, "asymmetry": 0.11, "Vzz_axis": "towards a neighbouring Pd"}}}, "structure": {"cell": {"a": 8.472, "b": 4.101, "c": 9.018, "beta": 95.28}, "sites": [["Pd", "2e", 0.0455, 0.25, 0.3913], ["Pd", "2e", 0.1552, 0.25, 0.6894], ["Pd", "2e", 0.2171, 0.25, 0.9902], ["Pd", "2e", 0.4516, 0.25, 0.5987], ["Pd", "2e", 0.6546, 0.25, 0.2013], ["Pd", "2e", 0.8799, 0.25, 0.8276], ["Au", "2e", 0.343, 0.25, 0.29], ["Au", "2e", 0.5541, 0.25, 0.9035], ["Au", "2e", 0.7535, 0.25, 0.5084], ["Ga", "2e", 0.9353, 0.25, 0.1227]], "relaxed_in": "r²SCAN", "starting_structure": "a calculated one from the Alexandria database"}, "ground_state": {"method": "r²SCAN", "program": "dft", "energy_above_hull_meV_per_atom": 7, "magnetic_order": "none"}, "notes_on_the_results": {"notes": ["The parameters are for atoms at rest. Velocities are for the γ ray of 77.3 keV. The splitting has the sign of eQVzz, for the ground level's tabulated quadrupole moment Q of +547 mb (Stone, IAEA, INDC(NDS)-0833, 2021). A site's number counts its element's sites in the structure's order.", "At Au1 the isomer shift comes out as +0.37 mm/s.", "At Au1, a coarser mesh of k-points changes the quadrupole splitting by 0.01 mm/s.", "At Au2 the isomer shift comes out as +0.33 mm/s.", "At Au3 the isomer shift comes out as +0.99 mm/s.", "By Löwdin's projections in the DFT code, Au1's d orbitals hold 9.73 electrons, and dxy + dx²−y² − (dxz + dyz)/2 − dz² is +0.01, with z along the axis of Vzz; Au2's d orbitals hold 9.73 electrons, and dxy + dx²−y² − (dxz + dyz)/2 − dz² is −0.01, with z along the axis of Vzz; Au3's d orbitals hold 9.72 electrons, and dxy + dx²−y² − (dxz + dyz)/2 − dz² is −0.01, with z along the axis of Vzz. These counts move charge from anions to cations, so they compare only between sites with like neighbours, and to about 0.03 electron. A positive imbalance makes Vzz more positive, but uneven p orbitals, which aren't counted, often outweigh it.", "The isomer shift is against a source in Pt, from the density at the nucleus by a straight line that is fitted to the measured shifts of 12 sites. It misses those by nearly a fifth of their range, so the shift isn't given as a value."]}, "run_times": {"this_property": ["r²SCAN single point with electric field gradients (20 atoms, 616 k-points): 70 s on 16 vCPUs (Intel Xeon).", "r²SCAN single point with electric field gradients on a coarser k-mesh as a check (20 atoms, 300 k-points): 57 s on 16 vCPUs (Intel Xeon).", "r²SCAN single point (20 atoms, 300 k-points): 51 s on 16 vCPUs (Intel Xeon).", "Together these used 47 vCPU-minutes."]}}